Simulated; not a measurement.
{"series": "AlN with n Mg on cation sites and n Hf on cation sites, in a cell of 48 formula units, with the dopants filling adjacent basal planes in turn, stress-free", "what_changes": "the number n", "about": "These values are gathered from the members' own records, and the series may have further members that aren't given here. A pair of members is compared in the methods that have both. The methods disagree on it if two put it in opposite orders, each by more than any stated margin, and it's otherwise too close to tell if one is within that margin. Signs are counted likewise. A percentage is null where the mean size is within the margin. Agreement between methods doesn't show that they're right.", "quantities": [{"quantity": "the rock salt phase's energy over the wurtzite phase's, in meV per formula unit", "methods_and_checks": ["DFT, from structures that the learned potential PET-MAD proposed. Each semilocal functional has its own relaxations, and any other method is a single point on those of r²SCAN+rVV10. Rock salt's cations are always quasi-random. The nearest checks against measurements follow, for r²SCAN+rVV10. The dopant's share past which rock salt is lower than wurtzite, against where it first appears in films: 33% off on 4 values (mark 25%). This missed our marks. It's 49% against 35 to 40% in AlScN, 37% against 58% in ZnMgO, and 19% against 30% in AlCrN."], "members": [{"member": "n = 0 (Al48N48)", "r²SCAN+rVV10": 300.9, "r²SCAN": 342.2, "PBEsol": 208.7, "LDA": 194.0, "HSE06": 290.4, "RPA@r²SCAN": 313.4}, {"member": "n = 6 (Al36Mg6Hf6N48)", "r²SCAN+rVV10": 140.0, "r²SCAN": 184.5, "PBEsol": 67.7, "LDA": 51.2, "HSE06": 138.0}, {"member": "n = 12 (Al24Mg12Hf12N48)", "r²SCAN+rVV10": -44.4, "r²SCAN": 3.2, "PBEsol": -92.1, "LDA": -114.0, "HSE06": -34.8}], "agreement": {"margin": 2.0, "all methods": {"on_each_member's_sign": {"agree": 2, "disagree": 1}, "on_each_pair's_order": {"agree": 3, "disagree": 0}}, "r²SCAN against r²SCAN+rVV10": {"on_each_member's_sign": {"agree": 2, "disagree": 1}, "on_each_pair's_order": {"agree": 3, "disagree": 0}, "mean_difference": 44.5, "mean_absolute_difference_as_percent_of_the_mean_size": 27.5, "mean_absolute_difference_in_changes_between_members_as_percent_of_their_mean_size": 1.8}, "PBEsol against r²SCAN+rVV10": {"on_each_member's_sign": {"agree": 3, "disagree": 0}, "on_each_pair's_order": {"agree": 3, "disagree": 0}, "mean_difference": -70.7, "mean_absolute_difference_as_percent_of_the_mean_size": 43.7, "mean_absolute_difference_in_changes_between_members_as_percent_of_their_mean_size": 12.9}, "LDA against r²SCAN+rVV10": {"on_each_member's_sign": {"agree": 3, "disagree": 0}, "on_each_pair's_order": {"agree": 3, "disagree": 0}, "mean_difference": -88.4, "mean_absolute_difference_as_percent_of_the_mean_size": 54.7, "mean_absolute_difference_in_changes_between_members_as_percent_of_their_mean_size": 10.8}, "HSE06 against r²SCAN+rVV10": {"on_each_member's_sign": {"agree": 3, "disagree": 0}, "on_each_pair's_order": {"agree": 3, "disagree": 0}, "mean_difference": -0.967, "mean_absolute_difference_as_percent_of_the_mean_size": 4.6, "mean_absolute_difference_in_changes_between_members_as_percent_of_their_mean_size": 5.8}}}, {"quantity": "the wurtzite phase's gap, in eV", "methods_and_checks": ["DFT, from structures that the learned potential PET-MAD proposed. Each semilocal functional has its own relaxations, and any other method is a single point on those of r²SCAN+rVV10. The gap counts a defect's level. The nearest checks against measurements follow. The HSE06 gap, against AlScN, AlBN, AlYN and ZnMgO films: 12% off on 13 values (mark 10%); the changes are 39% off; 7 of 8 go the right way. This missed our marks."], "members": [{"member": "n = 0 (Al48N48)", "r²SCAN+rVV10": 4.89, "r²SCAN": 4.9, "PBEsol": 4.11, "LDA": 4.42, "HSE06": 5.63, "G₀W₀@r²SCAN": 6.42}, {"member": "n = 6 (Al36Mg6Hf6N48)", "r²SCAN+rVV10": 2.61, "r²SCAN": 2.63, "PBEsol": 2.22, "LDA": 2.21, "HSE06": 3.37}, {"member": "n = 12 (Al24Mg12Hf12N48)", "r²SCAN+rVV10": 2.31, "r²SCAN": 2.34, "PBEsol": 1.97, "LDA": 1.93, "HSE06": 3.06}], "agreement": {"margin": 0.03, "all methods": {"on_each_member's_sign": {"agree": 3, "disagree": 0}, "on_each_pair's_order": {"agree": 3, "disagree": 0}}, "r²SCAN against r²SCAN+rVV10": {"on_each_member's_sign": {"agree": 3, "disagree": 0}, "on_each_pair's_order": {"agree": 3, "disagree": 0}, "mean_difference": 0.02, "mean_absolute_difference_as_percent_of_the_mean_size": 0.6, "mean_absolute_difference_in_changes_between_members_as_percent_of_their_mean_size": 0.8}, "PBEsol against r²SCAN+rVV10": {"on_each_member's_sign": {"agree": 3, "disagree": 0}, "on_each_pair's_order": {"agree": 3, "disagree": 0}, "mean_difference": -0.503, "mean_absolute_difference_as_percent_of_the_mean_size": 15.4, "mean_absolute_difference_in_changes_between_members_as_percent_of_their_mean_size": 17.1}, "LDA against r²SCAN+rVV10": {"on_each_member's_sign": {"agree": 3, "disagree": 0}, "on_each_pair's_order": {"agree": 3, "disagree": 0}, "mean_difference": -0.417, "mean_absolute_difference_as_percent_of_the_mean_size": 12.7, "mean_absolute_difference_in_changes_between_members_as_percent_of_their_mean_size": 3.5}, "HSE06 against r²SCAN+rVV10": {"on_each_member's_sign": {"agree": 3, "disagree": 0}, "on_each_pair's_order": {"agree": 3, "disagree": 0}, "mean_difference": 0.75, "mean_absolute_difference_as_percent_of_the_mean_size": 22.9, "mean_absolute_difference_in_changes_between_members_as_percent_of_their_mean_size": 0.8}}}, {"quantity": "the barrier to uniform reversal by the layered hexagonal structure, in meV per formula unit", "methods_and_checks": ["DFT, from structures that the learned potential PET-MAD proposed. Each semilocal functional has its own relaxations, and any other method is a single point on those of r²SCAN+rVV10. A barrier is its top over the starting state, so it leaves out the larger climb from any lower structure on the way. Barriers have no measured values. The nearest checks against measurements follow, for r²SCAN+rVV10. The steepest slope of a uniform reversal's energy against its polarisation, in stress-free cells, against alloy films' coercive fields: 4.0 times as large on 9 values (mark 50%). This missed our marks. In clamped AlScN it's 6 times. Films switch by nuclei and moving walls. That slope's relative changes, against those of coercive fields: the changes are 39% off; 12 of 14 go the right way. This met our marks."], "members": [{"member": "n = 0 (Al48N48)", "r²SCAN+rVV10": 226.2, "r²SCAN": 234.8, "PBEsol": 194.5, "LDA": 194.1, "HSE06": 223.6, "RPA@r²SCAN": 243.0}, {"member": "n = 6 (Al36Mg6Hf6N48)", "r²SCAN+rVV10": 169.2, "r²SCAN": 177.9, "PBEsol": 141.6, "LDA": 139.9, "HSE06": 165.4}, {"member": "n = 12 (Al24Mg12Hf12N48)", "r²SCAN+rVV10": 51.2, "r²SCAN": 57.4, "PBEsol": 38.5, "LDA": 35.7, "HSE06": 47.8}], "agreement": {"margin": 2.0, "all methods": {"on_each_member's_sign": {"agree": 3, "disagree": 0}, "on_each_pair's_order": {"agree": 3, "disagree": 0}}, "r²SCAN against r²SCAN+rVV10": {"on_each_member's_sign": {"agree": 3, "disagree": 0}, "on_each_pair's_order": {"agree": 3, "disagree": 0}, "mean_difference": 7.83, "mean_absolute_difference_as_percent_of_the_mean_size": 5.3, "mean_absolute_difference_in_changes_between_members_as_percent_of_their_mean_size": 1.4}, "PBEsol against r²SCAN+rVV10": {"on_each_member's_sign": {"agree": 3, "disagree": 0}, "on_each_pair's_order": {"agree": 3, "disagree": 0}, "mean_difference": -24.0, "mean_absolute_difference_as_percent_of_the_mean_size": 16.1, "mean_absolute_difference_in_changes_between_members_as_percent_of_their_mean_size": 10.9}, "LDA against r²SCAN+rVV10": {"on_each_member's_sign": {"agree": 3, "disagree": 0}, "on_each_pair's_order": {"agree": 3, "disagree": 0}, "mean_difference": -25.6, "mean_absolute_difference_as_percent_of_the_mean_size": 17.2, "mean_absolute_difference_in_changes_between_members_as_percent_of_their_mean_size": 9.5}, "HSE06 against r²SCAN+rVV10": {"on_each_member's_sign": {"agree": 3, "disagree": 0}, "on_each_pair's_order": {"agree": 3, "disagree": 0}, "mean_difference": -3.27, "mean_absolute_difference_as_percent_of_the_mean_size": 2.2, "mean_absolute_difference_in_changes_between_members_as_percent_of_their_mean_size": 0.7}}}, {"quantity": "the barrier on the lowest free path found, in meV per formula unit", "methods_and_checks": ["DFT, from structures that the learned potential PET-MAD proposed. Each semilocal functional has its own relaxations, and any other method is a single point on those of r²SCAN+rVV10. A barrier is its top over the starting state, so it leaves out the larger climb from any lower structure on the way. On a free path the rows of atoms needn't reverse in step, so its barrier depends on the cell's size. The main method is r²SCAN+rVV10. The other methods have only the saddle that is highest in the main one. Barriers have no measured values. The nearest checks against measurements follow, for r²SCAN+rVV10. The steepest slope of a uniform reversal's energy against its polarisation, in stress-free cells, against alloy films' coercive fields: 4.0 times as large on 9 values (mark 50%). This missed our marks. In clamped AlScN it's 6 times. Films switch by nuclei and moving walls. That slope's relative changes, against those of coercive fields: the changes are 39% off; 12 of 14 go the right way. This met our marks."], "members": [{"member": "n = 0 (Al48N48)", "r²SCAN+rVV10": 95.0, "r²SCAN": 91.4, "PBEsol": 92.5, "LDA": 96.0, "HSE06": 92.0}, {"member": "n = 6 (Al36Mg6Hf6N48)", "r²SCAN+rVV10": 82.3, "r²SCAN": 78.0, "PBEsol": 78.8, "LDA": 83.0, "HSE06": 76.1}, {"member": "n = 12 (Al24Mg12Hf12N48)", "note": "Its rows are in step at its top.", "r²SCAN+rVV10": 47.9, "r²SCAN": 53.8, "PBEsol": 35.8, "LDA": 33.2, "HSE06": 44.4}], "agreement": {"margin": 2.0, "all methods": {"on_each_member's_sign": {"agree": 3, "disagree": 0}, "on_each_pair's_order": {"agree": 3, "disagree": 0}}, "r²SCAN against r²SCAN+rVV10": {"on_each_member's_sign": {"agree": 3, "disagree": 0}, "on_each_pair's_order": {"agree": 3, "disagree": 0}, "mean_difference": -0.667, "mean_absolute_difference_as_percent_of_the_mean_size": 6.1, "mean_absolute_difference_in_changes_between_members_as_percent_of_their_mean_size": 21.7}, "PBEsol against r²SCAN+rVV10": {"on_each_member's_sign": {"agree": 3, "disagree": 0}, "on_each_pair's_order": {"agree": 3, "disagree": 0}, "mean_difference": -6.03, "mean_absolute_difference_as_percent_of_the_mean_size": 8.0, "mean_absolute_difference_in_changes_between_members_as_percent_of_their_mean_size": 20.4}, "LDA against r²SCAN+rVV10": {"on_each_member's_sign": {"agree": 3, "disagree": 0}, "on_each_pair's_order": {"agree": 3, "disagree": 0}, "mean_difference": -4.33, "mean_absolute_difference_as_percent_of_the_mean_size": 7.3, "mean_absolute_difference_in_changes_between_members_as_percent_of_their_mean_size": 33.3}, "HSE06 against r²SCAN+rVV10": {"on_each_member's_sign": {"agree": 3, "disagree": 0}, "on_each_pair's_order": {"agree": 3, "disagree": 0}, "mean_difference": -4.23, "mean_absolute_difference_as_percent_of_the_mean_size": 5.6, "mean_absolute_difference_in_changes_between_members_as_percent_of_their_mean_size": 6.8}}}, {"quantity": "the polarisation that reverses by the layered hexagonal structure, in μC/cm²", "methods_and_checks": ["DFT, from structures that the learned potential PET-MAD proposed. Each semilocal functional has its own relaxations, and any other method is a single point on those of r²SCAN+rVV10. The nearest checks against measurements follow, for r²SCAN+rVV10. The polarisation, against the remanent one of AlScN, AlBN, AlYN, AlGdN, GaScN and ZnMgO films: 7% off on 15 values (mark 10%); the changes are 37% off; 6 of 6 go the right way. This met our marks."], "members": [{"member": "n = 0 (Al48N48)", "r²SCAN+rVV10": 135.0, "r²SCAN": 134.7, "PBEsol": 133.8, "LDA": 136.0}, {"member": "n = 6 (Al36Mg6Hf6N48)", "r²SCAN+rVV10": 127.5, "r²SCAN": 127.2, "PBEsol": 126.4, "LDA": 128.5}, {"member": "n = 12 (Al24Mg12Hf12N48)", "r²SCAN+rVV10": 118.7, "r²SCAN": 118.6, "PBEsol": 117.8, "LDA": 119.7}], "agreement": {"margin": 0.3, "all methods": {"on_each_member's_sign": {"agree": 3, "disagree": 0}, "on_each_pair's_order": {"agree": 3, "disagree": 0}}, "r²SCAN against r²SCAN+rVV10": {"on_each_member's_sign": {"agree": 3, "disagree": 0}, "on_each_pair's_order": {"agree": 3, "disagree": 0}, "mean_difference": -0.233, "mean_absolute_difference_as_percent_of_the_mean_size": 0.2, "mean_absolute_difference_in_changes_between_members_as_percent_of_their_mean_size": 1.2}, "PBEsol against r²SCAN+rVV10": {"on_each_member's_sign": {"agree": 3, "disagree": 0}, "on_each_pair's_order": {"agree": 3, "disagree": 0}, "mean_difference": -1.07, "mean_absolute_difference_as_percent_of_the_mean_size": 0.8, "mean_absolute_difference_in_changes_between_members_as_percent_of_their_mean_size": 1.8}, "LDA against r²SCAN+rVV10": {"on_each_member's_sign": {"agree": 3, "disagree": 0}, "on_each_pair's_order": {"agree": 3, "disagree": 0}, "mean_difference": 1.0, "mean_absolute_difference_as_percent_of_the_mean_size": 0.8, "mean_absolute_difference_in_changes_between_members_as_percent_of_their_mean_size": 0.0}}}]}